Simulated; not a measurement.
{"formula": "Mg6Pd10Ag", "space_group": "P-31m", "property": "plasma frequency and Fermi velocity", "method": {"name": "r²SCAN", "program": "The DFT code and BoltzTraP2 26.3.1", "known_error": "In our tests on 28 metals, its plasma frequencies missed the measured ones by 13% in the median and were mostly too high, most of all in the magnets Fe and FeSn, at 1.7 and 2.6 times the measured."}, "notes": ["BoltzTraP2 interpolated the bands from 621 irreducible k-points. The sums over the Fermi surface are at 300 K, without spin–orbit coupling. The plasma frequency is Drude's, unscreened. All electrons are taken to have one mean free path λ, which isn't calculated. Correlations that make electrons heavier are left out."], "values": {"plasma_frequency_eV": 4.98, "rms_fermi_velocity_1e5_m_per_s": 8.14, "resistivity_times_mean_free_path_1e-16_ohm_m2": 16.7, "lowest_plasma_frequency_eV": 4.55, "highest_plasma_frequency_eV": 5.19, "resistivity_times_mean_free_path_along_best_axis_1e-16_ohm_m2": 15.6, "resistivity_times_mean_free_path_along_worst_axis_1e-16_ohm_m2": 19.6}, "structure": {"cell": {"a": 7.583, "c": 5.415}, "sites": [["Mg", "6k", 0.3631, 0, 0.2029], ["Pd", "2c", "1/3", "2/3", 0], ["Pd", "2d", "1/3", "2/3", 0.5], ["Pd", "6k", 0.298, 0, 0.6848], ["Ag", "1a", 0, 0, 0]], "relaxed_in": "r²SCAN", "starting_structure": "a calculated one from the Alexandria database"}, "ground_state": {"method": "r²SCAN", "program": "dft", "energy_above_hull_meV_per_atom": 81, "magnetic_order": "none"}, "notes_on_the_results": {"notes": ["The plasma frequency is 5.19 eV in the ab plane and 4.55 along c, with a root mean square of 4.98. On their own k-mesh, these sums have 0.23 states per eV and atom at the Fermi level.", "The resistivity times λ is 15.6 × 10⁻¹⁶ Ω m² in the ab plane and 19.6 along c, with a harmonic mean of 16.7."]}, "run_times": {"this_property": ["r²SCAN single point with band energies, 7 runs (17 atoms, 162 k-points): from 13 s (bands at 44 k-points) to 60 s (bands at 621 k-points) on 16 vCPUs, summing to 4.9 min.", "BoltzTraP2, band interpolation and Boltzmann transport, 4 runs (17 atoms): from 4 s (6 bands, 44 irreducible k-points) to 10 s (10 bands, 621 irreducible k-points) on 4 vCPUs (AMD EPYC), summing to 27 s.", "Together these used 80 vCPU-minutes."]}}